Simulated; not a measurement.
{"step": "Mo((CH3)3CN)2(HN(CH3)2)(NH2)* → Mo((CH3)3CN)2(NH2)* + HN(CH3)2*", "face": "β-Mo₂N(001)", "about": "Part of a network of reactions for the thermal atomic layer deposition of Mo2N on itself. The slab was cut from the crystal at rev-vdW-DF2's lattice (a = 4.244, c = 7.987 Å), and is 10.3 Å thick, with its lowest 67% of atoms held and Mo and N outermost. In rev-vdW-DF2 it had the lowest surface energy of 12 endings with the film's own formula, of 8 low-index faces that aren't polar, each in its smallest cell. In rev-vdW-DF2's tests of this slab with Cl, CO and an adatom, a finer k-mesh than the energies' moved an energy of adsorption by up to 0.03 eV (1.3%), a wider cell (where the site was the same) by 0.01 eV (0.4%), and more held layers by 0.01 eV (0.6%), where the percentages are of those energies' mean size. In rev-vdW-DF2 3.5% of the bulk crystal's phonon modes are imaginary, down to 125i cm⁻¹, so it may distort, though this slab didn't. By that functional's static energies this ending would take up more N wherever the film is stable, so a lone fragment here binds to a face that would probably be partly covered. Vibrations are taken on a rigid slab, so by the reduced mass the stretch of a bond to one of its N, other than H's, can be a quarter or more too low. The film is taken to be this form of the crystal, though it may grow in another, or be amorphous.", "method": "Plane-wave PAW DFT in our DFT code. rev-vdW-DF2 made the structures and vibrations, from starts that learned potentials proposed, and r²SCAN+rVV10, optB88-vdW and RPBE are single points on those structures. optB88-vdW is close kin to rev-vdW-DF2, so their agreement shows little, and RPBE has no dispersion, so it binds large fragments too weakly. A star marks what is adsorbed. Each fragment is alone in its cell on a clean face, where a film that grows is crowded and rough. Energies are electronic, with no zero-point energy unless they say so. The slab is Mo108N54, with its lowest 108 atoms held, in a cell of 1.62 nm² by 27.5 Å, with a dipole correction. Its k-mesh is 2×2 shifted for structures and 2×2 shifted for energies, which are extrapolated from a Gaussian smearing of 0.2 eV. Each energy had a search for lower electronic states. rev-vdW-DF2's also tested for a magnet, and the other methods have spin only where it found one. Wavenumbers are with the slab held still, so by the reduced mass the stretch of a bond to one of its atoms is too low, by up to about half where that atom is much the lighter. Reactants and products are each at their lowest found, and apart, from runs that aren't among those timed here. Atoms count as bonded within 1.22 times the sum of their covalent radii plus 0.1 Å, and hollows of different stacking aren't told apart.", "search": "The learned potential PET-MAD began 18 scans and 40 guesses with the bonds half made, and refined the lowest, which it also tried at 24 other places. Another learned potential climbed from 32 copies of the lowest tops. DFT tried 2 of the lowest paths, and a lower one may exist. Moves between sites and conformers are taken to be faster than the step. One calculator jumped between all these structures, which is the likely cause of any warning on its trajectory's energy.", "known_errors": ["Against 15 barriers of small molecules on Ru, Rh, Ir and NiAl, derived from measurements (three are those of functionals that match molecular beams, one of them RPBE), the mean absolute error was 0.41 eV (46% of the mean size) in rev-vdW-DF2, 0.50 (55%) in r²SCAN+rVV10, 0.35 (39%) in optB88-vdW and 0.16 (18%) in RPBE. On average rev-vdW-DF2 put the 7 from the gas 0.56 eV (77%) too low, the 5 splittings on the surface 0.29 eV (31%) too low and the 3 recombinations 0.28 eV (22%) too high. In rev-vdW-DF2, 29 differences between them of over 0.2 eV (0.87 on average) were 58% off, and 86% had the right sign. So rev-vdW-DF2 missed our pass mark (0.2 eV and 25%, with differences under 50% off and 85% right in sign). RPBE met it. Trends between faces are barely tested. No measured case had a halogen, a precursor or a large ligand, or was on Mo or a silicide.", "In all 26 whole reactions that were checked against tabulated enthalpies (of metal halides, carbonyls and RuO₄), all four methods put the way from the gaseous precursor to the film too far uphill, by a mean 1.6 to 1.9 eV a molecule (47% to 57% of the mean size). Their spread doesn't show this error, and how it's shared among the steps is unknown.", "A random 162 steps were searched again on PET-MAD alone, about three times as hard and from another seed. In rev-vdW-DF2 its top was over 0.1 eV lower (about 14% of a typical barrier) in 24, and that much higher in 11. Only 10 of the lower ones were converged saddles that lead to the products, and those were at most 0.5 eV lower.", "As a test of the program alone, VASP made r²SCAN+rVV10 single points on the same structures for 1099 steps of smaller fragments without spin. Its barriers differed from our DFT code's by a mean 0.004 eV (0.6% of their mean size), and by at most 0.03."], "outcome": "The top is a saddle that was converged on DFT's forces, with a negative curvature along its mode. DFT relaxations from its two sides gave the structures before and after it. Those could stop at 0.05 eV/Å, so either may be a shelf and no true minimum.", "top_above_the_reactants_eV": {"rev-vdW-DF2": 0.26, "r²SCAN+rVV10": 0.26, "optB88-vdW": 0.3, "RPBE": 0.44, "range": "0.18 eV, 57% of their mean size (0.04 eV without RPBE)"}, "reaction_energy_eV": {"rev-vdW-DF2": -0.62, "r²SCAN+rVV10": -0.61, "optB88-vdW": -0.57, "RPBE": -0.73, "range": "0.16 eV, 25% of their mean size (0.05 eV without RPBE)", "signs": "agree"}, "rates": {"about": "By transition-state theory, at kT/h over the highest in free energy of the top and the two sides, with no tunnelling, diffusion or count of equivalent paths. Where two fragments meet, a constant is per site, and is to be multiplied by both coverages. The adsorbate's atoms vibrate harmonically on a rigid slab, with imaginary modes and those under 50 cm⁻¹ raised to that, which understates the entropy of what is loosely bound.", "°C": [200, 300, 400], "forward": {"rev-vdW-DF2_zero_point_change_to_the_top_eV": -0.02, "rev-vdW-DF2_prefactor_over_the_top_at_300_°C_per_s": "2.1e+12", "log10_rate_constant_per_s": {"rev-vdW-DF2": [9.8, 10.2, 10.5], "r²SCAN+rVV10": [9.8, 10.2, 10.5], "optB88-vdW": [9.4, 9.9, 10.3], "RPBE": [7.9, 8.7, 9.2], "range": [1.9, 1.5, 1.3], "range_without_RPBE": [0.4, 0.3, 0.2]}}, "backward": {"rev-vdW-DF2_zero_point_change_to_the_top_eV": -0.02, "rev-vdW-DF2_prefactor_over_the_top_at_300_°C_per_s": "6.3e+11", "log10_rate_constant_per_s": {"rev-vdW-DF2": [2.7, 4.3, 5.4], "r²SCAN+rVV10": [2.8, 4.3, 5.4], "optB88-vdW": [2.8, 4.3, 5.5], "RPBE": [-0.4, 1.8, 3.3], "range": [3.2, 2.5, 2.2], "range_without_RPBE": [0.1, 0.0, 0.1]}}}, "in_rev-vdW-DF2": {"apart": {"Mo((CH3)3CN)2(HN(CH3)2)(NH2)*": "Mo to 4 Mo; N to 1 Mo (×3)", "Mo((CH3)3CN)2(NH2)*": "Mo to 4 Mo; N to 1 Mo (×3)", "HN(CH3)2*": "N to 1 Mo"}, "along_the_path": {"before": {"eV_against_the_top_on_the_structures_mesh": -0.16, "parting_Mo1–N34_Å": 2.37, "bonded": "Mo to 4 Mo; N to 1 Mo (×3)"}, "top": {"eV_against_the_top_on_the_structures_mesh": 0.0, "parting_Mo1–N34_Å": 2.9, "bonded": "Mo to 4 Mo; N to 1 Mo (×4)"}, "after": {"eV_against_the_top_on_the_structures_mesh": -0.04, "parting_Mo1–N34_Å": 3.43, "bonded": "Mo to 4 Mo; N to 1 Mo (×4)"}}, "at_the_top": {"bonds_to_the_slab_Å": {"Mo1–Mo(s)": [2.69, 2.76, 2.95, 2.99], "N15–Mo(s)": [2.01], "N29–Mo(s)": [2.06], "N34–Mo(s)": [2.52], "N40–Mo(s)": [2.17]}, "own_bonds_Å": {"C2–C6": 1.54, "C6–C7": 1.54, "C6–C11": 1.54, "Mo1–N15": 1.91, "C6–N15": 1.47, "C16–C20": 1.54, "C20–C21": 1.54, "C20–C25": 1.54, "Mo1–N29": 1.94, "C20–N29": 1.47, "C30–N34": 1.48, "N34–C36": 1.48, "Mo1–N40": 2.17}, "bader_charge_e": -0.99, "bader_charges_e": {"Mo1": 1.25, "C2": -0.02, "C6": 0.38, "C7": 0.02, "C11": 0.01, "N15": -1.11, "C16": 0.02, "C20": 0.38, "C21": 0.01, "C25": -0.03, "N29": -1.13, "C30": 0.3, "N34": -1.03, "C36": 0.3, "N40": -1.18}, "work_function_eV": {"clean": 4.16, "with_it": 3.01}, "d_band_centre_of_the_bonded_atoms_when_clean_eV": -0.31, "largest_move_of_a_slab_atom_Å": 0.18, "wavenumbers_cm-1": "59i 69 75 82 92 98 111 119 124 137 142 147 181 193 200 204 207 217 227 245 246 257 262 271 286 294 297 321 326 331 366 375 378 397 409 433 473 483 499 513 515 563 571 641 701 724 768 771 865 870 871 881 891 919 922 961 971 979 984 998 1004 1007 1036 1041 1111 1135 1148 1174 1178 1184 1188 1189 1263 1272 1284 1305 1326 1344 1356 1365 1386 1400 1402 1405 1411 1416 1418 1425 1427 1432 1434 1437 1439 1445 1449 1453 1462 1487 1494 2737 2744 2809 2816 2881 2908 2911 2943 2944 2956 2960 2964 2970 2973 2995 2998 3003 3007 3008 3015 3017 3025 3038 3041 3047 3364 3446", "structure_Å": "Mo1 0.00 0.00 1.76; C2 -1.72 -3.74 2.57; H3 -2.00 -4.41 3.39; H4 -2.61 -3.15 2.29; H5 -1.40 -4.40 1.73; C6 -0.54 -2.83 2.96; C7 0.70 -3.72 3.21; H8 1.56 -3.12 3.55; H9 0.48 -4.48 3.97; H10 0.98 -4.23 2.27; C11 -0.92 -2.08 4.25; H12 -1.90 -1.58 4.14; H13 -0.17 -1.32 4.51; H14 -1.00 -2.78 5.09; N15 -0.25 -1.89 1.87; C16 2.40 -0.23 4.29; H17 1.83 -1.17 4.36; H18 1.74 0.60 4.55; H19 3.20 -0.28 5.05; C20 3.00 -0.06 2.88; C21 3.99 1.12 2.91; H22 3.52 2.05 3.24; H23 4.43 1.25 1.90; H24 4.84 0.90 3.58; C25 3.78 -1.35 2.54; H26 4.41 -1.68 3.38; H27 4.50 -1.10 1.72; H28 3.10 -2.17 2.27; N29 1.93 0.16 1.90; C30 1.07 3.14 2.95; H31 1.93 3.05 2.27; H32 1.04 4.16 3.38; H33 1.18 2.41 3.76; N34 -0.17 2.86 2.21; H35 -0.25 3.66 1.52; C36 -1.34 3.02 3.09; H37 -1.29 3.98 3.64; H38 -1.38 2.20 3.82; H39 -2.27 3.03 2.49; N40 -2.15 0.22 1.94; H41 -2.63 1.05 2.27; H42 -2.64 -0.59 2.34; Mo(s) -2.22 0.16 -0.23; Mo(s) 1.97 0.16 -0.16; Mo(s) -0.16 -1.89 -0.14; Mo(s) -0.14 2.18 -0.22"}}, "notes": ["Whatever has over nine atoms other than H is in a wider cell than the rest. Each energy is taken against its own cell's clean slab."], "doubts": ["Some of these results are doubtful; see the notes after them."], "notes_on_the_results": {"doubts": ["Mo((CH3)3CN)2(HN(CH3)2)(NH2)* had the program's warning on its electronic state: density in vacuum.", "Mo((CH3)3CN)2(NH2)* had the program's warning on its electronic state: density in vacuum.", "The top had the program's warning on its electronic state: density in vacuum."]}, "run_times": ["a search for a fragment's poses with the learned potential PET-MAD (204 atoms): 4,063 s on 16 vCPUs (Intel Xeon).", "a search for a step's saddles with the learned potential PET-MAD (204 atoms): 2,848 s on 16 vCPUs (AMD EPYC).", "rev-vdW-DF2 search for a saddle and its ends in our DFT code, with the learned potential PET-MAD choosing the steps (204 atoms): 2,181 s on 16 vCPUs (AMD EPYC).", "rev-vdW-DF2 relaxation of a slab in our DFT code (162 atoms): 446 s on 16 vCPUs (Intel Xeon).", "rev-vdW-DF2 single point on a slab in our DFT code, with a search for lower electronic states, 3 runs (162 to 204 atoms): 73 to 807 s each on 16 vCPUs (AMD EPYC, Intel Xeon).", "r²SCAN+rVV10 single point on a slab in our DFT code, with a search for lower electronic states, 2 runs (162 to 204 atoms): 229 to 338 s each on 16 vCPUs (AMD EPYC).", "optB88-vdW single point on a slab in our DFT code, with a search for lower electronic states, 2 runs (162 to 204 atoms): 88 to 421 s each on 16 vCPUs (Intel Xeon).", "RPBE single point on a slab in our DFT code, with a search for lower electronic states, 2 runs (162 to 204 atoms): 68 to 137 s each on 16 vCPUs (AMD EPYC, Intel Xeon).", "searches for saddles and their ends with a learned potential, and not DFT (204 atoms): 34 s on one shared H100.", "rev-vdW-DF2 force constants of an adsorbate by finite differences in our DFT code, 7 runs (204 atoms): 1,780 to 3,322 s each on 16 vCPUs (AMD EPYC, Intel Xeon)."]}